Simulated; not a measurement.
{"formula": "BiMoO4", "space_group": "Cmcm", "property": "vacancy", "of": {"defect": "Bi vacancy", "charge": 0}, "method": {"name": "r²SCAN+U (U = 2.7 eV on Mo) supercell, relaxed in a fixed cell", "program": "dft", "known_error": ""}, "notes": ["The values leave out spin–orbit coupling.", "The remaining notes are on the crystal's structure and ground state.", "r²SCAN+U can choose the wrong magnetic order, or give one to a crystal that really has none.", "A U can give moments to a compound with one d electron that really has none, as it does the metal SrVO₃, and VO₂, whose ions really pair."], "caution": "The crystal's structure or ground state is in some doubt; see the notes after the results.", "values": {"formation_energy_with_its_atom_put_in_its_element_eV": null, "element_as": null, "change_of_net_moment_muB": null}, "structure": {"cell": {"a": 3.87, "b": 15.139, "c": 5.595}, "sites": [["Bi", "4c", 0, 0.3076, 0.25], ["Mo", "4c", 0, 0.0834, 0.25], ["O", "4a", 0, 0, 0], ["O", "4c", 0, 0.5907, 0.25], ["O", "8f", 0, 0.1877, 0.0149]], "relaxed_in": "r²SCAN+U (U = 2.7 eV on Mo)", "starting_structure": "a calculated one from the Alexandria database"}, "ground_state": {"method": "r²SCAN+U", "program": "dft", "energy_above_hull_meV_per_atom": 42, "magnetic_order": "ferromagnetic", "kind_of_order_is_decided_in_this_method": false}, "notes_on_the_results": {"notes": ["Its energy isn't settled. The crystal itself has a lower form, into which the defect lets it relax. With the atom put back, the supercell of 48 atoms relaxes to 13 meV per atom under the crystal, or 0.62 eV in all. There Mo has moved furthest, by 0.17 Å, and to within 0.1 Å the space group is Pm. In a supercell of 48 atoms that repeats every 9.5 Å, the calculation gave 2.32 eV for the vacancy, against rhombohedral Bi (space group R-3m). The vacancy is set against the supercell relaxed without it, which lies 0.62 eV under the undistorted crystal. The cell's net moment changed by −3.00 μB. A lone vacancy's energy in this crystal may be very different, so nothing here counts as a value. A learned potential (PET-OMat) gave DFT its first guess.", "The remaining notes are on the crystal's structure and ground state.", "The magnetic order is undecided, since the lowest states are too close to rank with confidence.", "The crystal comes out as a metal with its U, which suits insulators: a U favours moments, and an order of charges or orbitals that would open a gap can be missed."]}, "run_times": {"this_property": ["The learned potential PET-OMat, relaxations of a supercell with a vacancy (47 atoms, 1 defect position): 52 s on 16 vCPUs (AMD EPYC).", "r²SCAN+U relaxation in a fixed cell, 3 runs (24 k-points, spin-polarised): from 89 s (47 atoms, 11 steps) to 2.6 min (47 atoms, 15 steps) on 16 vCPUs (AMD EPYC), summing to 5.8 min.", "r²SCAN+U single point, 5 runs (spin-polarised): from 27 s (12 atoms, 864 k-points) to 4.2 min (47 atoms, 6×6×6 k-mesh) on 16 vCPUs (AMD EPYC), summing to 9.6 min.", "r²SCAN+U single point (12 atoms, 96 k-points, spin-polarised): 19 s on 4 vCPUs (AMD EPYC).", "Together these used 4.3 vCPU-hours.", "Its runs, timed or not, include those on the perfect crystal, but not any shared ones behind its element's energy."]}}